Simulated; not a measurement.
{"formula": "Ni5Pt6Ga", "space_group": "Cmmm", "property": "magnetic moments under pressure", "method": {"name": "r²SCAN, from cells of slightly less and more volume with the shape and atoms relaxed, at 0 K", "program": "dft", "known_error": "In our tests of r²SCAN on three strongly magnetic metals, the net moment's fall with pressure was within 12% of the measured one in two of them, but three times too small in YFe₂, and in 29 crystals whose d ln m/d ln V was 1 or more, another meta-GGA found no magnetic order in half, and typically differed by a factor of two in the rest."}, "notes": ["The values leave out spin–orbit coupling.", "The remaining notes are on the crystal's structure and ground state.", "r²SCAN can give a metal moments that are too large, or that the real one lacks, and can choose the wrong order."], "caution": "Some of these results are doubtful; see the notes after them.", "structure": {"cell": {"a": 3.875, "b": 11.594, "c": 7.129}, "sites": [["Ni", "2a", 0, 0, 0], ["Ni", "4i", 0, 0.3331, 0], ["Ni", "4j", 0, 0.331, 0.5], ["Pt", "4l", 0, 0.5, 0.2463], ["Pt", "8n", 0, 0.1675, 0.2492], ["Ga", "2d", 0, 0, 0.5]], "relaxed_in": "r²SCAN", "starting_structure": "a calculated one from the Alexandria database"}, "values": {"log_moment_slope_with_log_volume": 0.76, "hydrostatic_bulk_modulus_GPa": 228}, "ground_state": {"method": "r²SCAN", "program": "dft", "energy_above_hull_meV_per_atom": 5, "magnetic_order": "ferromagnetic"}, "notes_on_the_results": {"notes": ["With 2% less and more volume (steps of 0.02 in ln V), and the shape and atoms relaxed, in the same magnetic order, the pressure changes by +4.81 and −4.33 GPa, which is a bulk modulus of 228 GPa. Each 1% of volume changes a by 0.29%, b by 0.30% and c by 0.41%.", "The integral of the spin density's size, which is 0.60 μB per atom, changes by −1.53% when squeezed and by +1.51% when stretched, so d ln m/d ln V is 0.76. The net moment changes by −0.073 and +0.072 μB per formula unit.", "Its elastic constants didn't settle whether the structure is mechanically stable, and these results are for it with its symmetry kept."]}, "run_times": {"this_property": ["r²SCAN relaxation in a fixed cell, 8 runs (12 atoms, 540 k-points, spin-polarised): from 35 s to 67 s (both of those: 3 steps) on 16 vCPUs, summing to 6.7 min."]}}